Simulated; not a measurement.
{"formula": "Pb5S2I6", "space_group": "C2/m", "property": "an insulator's quasiparticle gap, as photoemission measures it", "method": {"name": "G₀W₀, starting from the crystal as relaxed in r²SCAN+rVV10", "program": "dft", "settings": {"start": "PBE"}, "as_run": ["G₀W₀ from PBE, by the DFT code, on the structure that r²SCAN+rVV10 relaxed in the DFT code, with the screening's full dependence on frequency and without spin–orbit coupling or phonons."], "by_quantity": ["band gap, least direct gap: G₀W₀ from PBE"], "in_general": "One step of many-body perturbation theory corrects a starting functional's band edges for screened exchange and correlation. Excitons, phonons and spin–orbit coupling, which usually lower absorption edges, are left out. Started from r²SCAN it averaged 0.1 eV above 24 simple solids' measured gaps, and started from HSE06 0.3, scattering by 0.2. From r²SCAN, shallow filled d levels left gaps too narrow, by 1.4 eV in CuCl and 0.5 in ZnO, probably partly because our basis is incomplete. The DFT code calculates the quasiparticle levels. Our own scripts extrapolate them in plane waves and k-points, interpolate the corrections onto the crystal's denser bands, and for heavy atoms may estimate spin–orbit coupling from its effect in r²SCAN.", "caveats": ["One step of GW depends on its start. From PBE it usually leaves gaps too narrow, most with shallow filled d levels, or where it more than doubles PBE's gap."]}, "notes": ["G₀W₀ from PBE, by the DFT code, on the structure that r²SCAN+rVV10 relaxed in the DFT code, with the screening's full dependence on frequency and without spin–orbit coupling or phonons."], "caution": "Some of these results are doubtful; see the notes after them.", "structure": {"cell": {"a": 14.4, "b": 4.451, "c": 14.642, "beta": 98.04}, "sites": [["Pb", "2a", 0, 0, 0], ["Pb", "4i", 0.127, 0, 0.4637], ["Pb", "4i", 0.216, 0, 0.7606], ["S", "4i", 0.281, 0, 0.5951], ["I", "4i", 0.1193, 0, 0.2036], ["I", "4i", 0.3633, 0, 0.0645], ["I", "4i", 0.4268, 0, 0.3557]], "relaxed_in": "r²SCAN+rVV10", "starting_structure": "a measured one from the Crystallography Open Database"}, "values": {"band_gap_by_G₀W₀_from_PBE_in_eV": 2.56, "least_direct_gap_by_G₀W₀_from_PBE_in_eV": 2.56, "excess_of_the_least_direct_gap_over_the_band_gap_by_G₀W₀_from_PBE_in_eV": 0}, "notes_on_the_results": {"notes": ["Band gap by G₀W₀: 2.56 eV, direct, at the zone-boundary point k = (1, 0, 0). Here k is in the reciprocal axes of the conventional cell.", "In PBE, G₀W₀'s two edge states lie 1.77 eV apart. With bare exact exchange in place of PBE's exchange and correlation they would lie 7.4 eV apart, so screening takes back 4.8 eV. The quasiparticles' weights Z are 0.75 at the top and 0.79 at the bottom.", "Convergence: 15 k-points, with the screening and the empty bands cut off at 100 eV, give an unconverged 2.44 eV. Extrapolating the mesh, from 5 and 15 points, changes that by −0.02 eV. Extrapolating the basis, by runs with harder PAW files and cutoffs of up to 260 eV on a coarser mesh, and by a remainder that is fitted to higher cutoffs in small cells, changes it by +0.14 eV. An edge lies between the mesh's points, where the correction is interpolated. The numerical error is about ±0.08 eV, mostly from the basis.", "Spin–orbit coupling narrows r²SCAN's gap by 0.52 eV."], "on_the_method": {"caveats": ["An edge lies between the mesh's points, where the correction is interpolated. The numerical error is about ±0.08 eV, mostly from the basis."], "uncertainty_of_the_calculation": {"band gap": "0.08 eV"}}}, "run_times": {"this_calculation": ["G₀W₀@PBE quasiparticle energies with their ground state, 3 runs (13 atoms): from 2.0 min (3 k-points, 1,147 bands, 100 eV screening cutoff) to 7.1 min (3 k-points, 1,247 bands, 105 eV screening cutoff) on 4 vCPUs (AMD EPYC), summing to 13 min.", "G₀W₀@PBE quasiparticle energies with their ground state, 2 runs (13 atoms): 7.5 min (3 k-points, 2,348 bands, 165 eV screening cutoff) and 12 min (15 k-points, 1,147 bands, 100 eV screening cutoff) on 16 vCPUs (Intel Xeon).", "G₀W₀@PBE quasiparticle energies with their ground state (13 atoms, 3 k-points, 4,535 bands, 260 eV screening cutoff): 20 min on 60 vCPUs (AMD EPYC).", "r²SCAN+rVV10 single point with band energies (13 atoms, 24 k-points, bands at 4 k-points): 9 s on 4 vCPUs (Intel Xeon).", "r²SCAN single point, 2 runs (13 atoms): 9 s (24 k-points) and 20 s (80 k-points) on 4 vCPUs (AMD EPYC).", "r²SCAN single point with band energies (13 atoms, 24 k-points, bands at 63 k-points): 8 s on 16 vCPUs (AMD EPYC).", "r²SCAN single point with band energies (13 atoms, 24 k-points, bands at 10 k-points): 10 s on 4 vCPUs (AMD EPYC).", "r²SCAN+SOC single point with band energies (13 atoms, 24 k-points, with a search for the band edges over many further k-points): 16 s on 16 vCPUs (AMD EPYC).", "Together these used 26 vCPU-hours."]}}